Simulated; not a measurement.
{"formula": "Mg4Pd3Au2", "space_group": "C2/m", "property": "Bader charges", "method": {"name": "r²SCAN, with Bader's analysis of the density", "program": "our DFT code", "known_error": "In our tests on over 100 crystals, our DFT code's and VASP's mean charges of an element differed by 0.01 e in the median, and by about 0.3 e at most, in perchlorates, where our DFT code's match a calculation with all the electrons."}, "notes": ["Sites are numbered by element in the order of the structure's list, and are given only where an element's atoms differ by 0.05 e or more.", "A Bader charge is not an oxidation state: in a salt it's usually smaller, and in an alloy it also counts how the atoms share the space.", "Our own script averages the atoms' charges, and gives any maximum of the density on a bond between two like atoms of a non-metal or metalloid to those atoms.", "Electrons between the atoms, as in an electride, count as an atom's unless the density has a maximum there.", "The values leave out spin–orbit coupling."], "structure": {"cell": {"a": 8.43, "b": 4.199, "c": 8.442, "beta": 100.41}, "sites": [["Mg", "4i", 0.0171, 0, 0.3377], ["Mg", "4i", 0.34, 0, 0.111], ["Pd", "2a", 0, 0, 0], ["Pd", "4i", 0.3368, 0, 0.4348], ["Au", "4i", 0.3235, 0, 0.7796]], "relaxed_in": "r²SCAN", "starting_structure": "a calculated one from the Alexandria database"}, "values": {"mean_charges_e": {"Mg": 1.59, "Pd": -1.11, "Au": -1.51}, "charges_of_unlike_sites_e": {"Pd1": -1.32, "Pd2": -1.01}, "mean_basin_volumes_Å3": {"Mg": 5.6, "Pd": 23.4, "Au": 27.2}}, "ground_state": {"method": "r²SCAN", "program": "our DFT code", "energy_above_hull_meV_per_atom": 51, "magnetic_order": "none"}, "run_times": {"this_property": ["Our DFT code, r²SCAN single point with Bader charges (9 atoms, 588 k-points): 12 s on 16 vCPUs (AMD EPYC)."]}}